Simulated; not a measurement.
{"formula": "PuSeS", "space_group": "P2_1/c", "property": "relaxed structure and formation energy", "method": {"name": "r²SCAN", "program": "dft", "known_error": "On compounds of Pa to Cm in our tests, with or without rVV10, it missed over 50 measured formation enthalpies by 0.07 to 0.08 eV per atom and 147 volumes by 2.2% on average."}, "notes": ["A learned potential took the relaxation's first steps, and DFT finished it. No distortion of lower symmetry was looked for, except any that an order of spins or orbitals brings, so the crystal may be unstable against one.", "The values with spin–orbit coupling rest on a further run, with no atom moved and the spins started along c. All the others leave it out. With Pa to Cm we haven't tested the coupling's effect on the formation energy against measurement, and it can differ much between functionals and between programs.", "The hull is built from a list of measured and predicted phases of these elements, in the same method. Most of those were relaxed by a learned potential and then loosely by DFT, which in a few left the potential's cell as it was.", "In our tests the cohesive energies of Th to Cm missed by up to 1 eV per atom.", "The density takes Pu's mass number as 244.", "The states at the Fermi level are averaged over about 0.1 eV.", "A partly filled 5f shell has several states in r²SCAN, and a calculation can end in one that is up to 0.1 eV per atom above the lowest, with another gap and another ranking of the magnetic orders.", "The moments on plutonium are the spins alone, without the orbital moment, which opposes the spin and is usually as large or larger. The real moments on plutonium, and their order, may be quite different, or they may vanish. With five 5f electrons plutonium's real moment is about 1 μB at most, and with six it is zero, so a larger spin here doesn't mean a larger real moment.", "Plutonium has no stable isotope, so this crystal is radioactive.", "r²SCAN puts the filled 5f levels of plutonium too high and the empty ones too low, which can close a gap, and then makes its magnetic order unreliable.", "r²SCAN can give a metal moments that are too large, or that the real one lacks, and can choose the wrong order."], "values": {"formation_energy_eV_per_atom": -1.762, "energy_above_hull_meV_per_atom": 4, "cohesive_energy_eV_per_atom": 4.67, "band_gap_eV": 0.0, "states_at_fermi_level_per_eV_per_atom": 0.64, "unenhanced_sommerfeld_coefficient_mJ_per_K2_per_mol_of_atoms": 1.5, "density_g_per_cm3": 8.74, "volume_Å3_per_atom": 22.49, "magnetic_order": "ferromagnetic", "kind_of_order_is_decided_in_this_method": true, "net_moment_μB_per_formula_unit": 5.04, "formation_energy_with_spin_orbit_eV_per_atom": -1.73, "band_gap_with_spin_orbit_eV": 0.0, "states_at_fermi_level_with_spin_orbit_per_eV_per_atom": 0.64, "dimensions_of_bonding": 3, "is_polar": false, "nearest_neighbours_Å": {"Se–Se": 2.54, "Pu–S": 2.86}, "neighbours": {"Pu": "5 S at 2.86 to 3.01 Å and 4 Se at 3.04 to 3.20 Å", "Se": "3 Se (1 at 2.54 and 2 at 2.91 Å) and 4 Pu at 3.04 to 3.20 Å", "S": "5 Pu at 2.86 to 3.01 Å"}, "lowest_mixture_of_other_formulas": [{"formula": "Pu3S5", "space_group": "Pnma", "share_of_atoms": 0.533, "formation_energy_eV_per_atom": -2.052, "structure_is_by_analogy": true}, {"formula": "Pu2Se5", "space_group": "P4_2/nmc", "share_of_atoms": 0.467, "formation_energy_eV_per_atom": -1.437, "structure_is_by_analogy": true}], "energy_above_that_mixture_meV_per_atom": 4}, "structure": {"cell": {"a": 8.234, "b": 4.051, "c": 8.093, "beta": 90.12}, "sites": [["Pu", "4e", 0.2106, 0.2319, 0.3731], ["Se", "4e", 0.4987, 0.7011, 0.3793], ["S", "4e", 0.1367, 0.743, 0.1249]], "relaxed_in": "r²SCAN", "before_relaxation": {"source": "a calculated one from the Open Quantum Materials Database", "left_out_as_compressed": true, "compared_with": "the relaxed cell, which is over 3% larger"}}, "notes_on_the_results": {"notes": ["Through its 4 Se and 5 S, Pu shares faces with 4 Pu, edges with 8 Pu, and corners with 4 Pu.", "The formation energy is relative to distorted δ-Pu (not its usual form, antiferromagnetic in r²SCAN, unlike the real metal), trigonal Se and orthorhombic S₈.", "Another structure of this formula, one built by analogy with a form of USeS, in space group P2_1/c too but with its atoms arranged differently, lies 32 meV per atom above the crystal."]}, "run_times": {"relaxation_and_ground_state": ["The learned potential PET-OMat, first guess at the structure, which DFT may not use (12 atoms): 6 s on 4 vCPUs (AMD EPYC).", "r²SCAN single point (12 atoms, 40 k-points, spin-polarised): 93 s on 4 vCPUs (Intel Xeon).", "r²SCAN single point, 20 runs (spin-polarised): from 20 s (12 atoms, 108 k-points, light settings) to 5.5 min (24 atoms, 216 k-points) on 16 vCPUs, summing to 41 min.", "r²SCAN single point (48 atoms, 108 k-points, spin-polarised): 19 min on 32 vCPUs (Intel Xeon).", "r²SCAN relaxation, 3 runs (spin-polarised): from 4.0 min (24 atoms, 80 k-points, 6 steps) to 50 min (48 atoms, 36 k-points, 7 steps) on 16 vCPUs, summing to 59 min.", "r²SCAN single point with band energies, 3 runs (12 atoms, 432 k-points, spin-polarised): from 1.8 min (bands at 228 k-points) to 2.5 min (bands at 30 k-points) on 16 vCPUs, summing to 6.6 min.", "r²SCAN single point with density of states (12 atoms, 72 k-points, 576-point k-mesh for the density of states, spin-polarised): 54 s on 16 vCPUs (Intel Xeon).", "r²SCAN+SOC single point with density of states (12 atoms, 72 k-points, 576-point k-mesh for the density of states): 13 min on 16 vCPUs (Intel Xeon).", "Together these used 42 vCPU-hours."]}}